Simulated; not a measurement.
{"material": "amorphous Ca₂Sc₂O₅ on 4H-SiC", "family": "amorphous insulators on GaN and silicon carbide", "design": {"channel": "4H-SiC", "host": "Ca", "guest": "Sc", "share": 0.5, "nitrogen": 0}, "what": "one cell of amorphous Ca₂Sc₂O₅", "formula": "Ca24Sc24O60", "method": "Quenched from the melt with the learned potential PET-MAD, which also gave the vibrations, and relaxed with its cell in r²SCAN (our DFT code). The gap with vibrations is from one snapshot, so its difference from the gap at rest is noisy. A gap is at Γ. It passes over one filled level for every 20 anions, and up to as many empty ones that are spread over fewer than ten atoms. Our DFT code is version 0.2.0, and VASP is version 6.6.1, in our patched build r10. PET-MAD gives forces in two ways, as the gradient of its energy and by a quicker direct prediction, which needn't agree with it. This cell was quenched with the gradient, and the glasses in the method's own check against measurements with the direct forces. The optical permittivity is from r²SCAN in VASP.", "check_against_measurements": {"summary": "Barriers for holes were compared with 18 photoemission values from three groups, mostly of simple oxides on GaN. A change of insulator within one group's values was 0.63 eV off, against 1.03 eV for predicting no change, but among the metal oxides alone it was hardly better than predicting no change. Barriers for electrons failed the same check (1.6 eV off, no better than no change), and oxynitrides, the interface's own dipole and the other properties are unchecked.", "properties": {"barrier for holes": {"bar": "missed, with an error in a change of 0.63 eV, where 0.5 was allowed and predicting no change gives 1.03", "least_change_taken_as_resolved": "0.65 eV"}}, "failed": {"barrier for electrons": "an error in a change of 1.63 eV, against a bar of 0.50 and 1.60 for predicting no change"}}, "known_limit": "Against 12 measured cases on GaN and SiC, ten of this method's conduction edges were within about 0.8 eV, as often high as low. MgO's was about 3 eV too low, and that of an oxide of Al and Ti 1.5 eV too high. So a change in the barrier for electrons between insulators was no better than predicting none.", "caveats": ["By our own rule, a cell is partly crystallised if its cations' strongest Bragg peak is over half a perfect crystal's. Glassy ones have 0.15 to 0.4 of it, and some lie between.", "The hybrid's gaps of these glasses can miss those of real films by about 2 eV either way. Silica's is 9.9 eV against a measured 8.9 (Afanas'ev and Stesmans, 2000), and MgO's barriers on GaN are 2.3 eV for holes and 0.1 for electrons, against a measured 1.2 and 2.8 (Supardan and colleagues, 2019)."], "quench_ps": 13.8, "partly_crystallised": false, "density_g_cm3": 3.124, "optical_permittivity_zz": 3.519, "gap_ev": {"r2scan": 3.779, "hse06": 4.79, "dielectric_dependent_pbe0": 5.827, "dielectric_dependent_pbe0_with_vibrations": 5.735}, "cations": {"Ca": {"anions_around": 5.5, "median_bond_angstrom": 2.347}, "Sc": {"anions_around": 5.167, "median_bond_angstrom": 2.071}}, "largest_force_left_ev_angstrom": 0.048, "structure_from_learned_potential": {"lattice_angstrom": [[11.696, 0.0, 0.0], [0.0, 11.696, 0.0], [0.0, 0.0, 11.696]], "sites_fractional": [["O", 0.0342, 0.1781, 0.5018], ["Ca", 0.9971, 0.9912, 0.4453], ["O", 0.8709, 0.342, 0.1809], ["O", 0.7916, 0.8069, 0.0528], ["Ca", 0.4234, 0.1574, 0.0278], ["Ca", 0.8162, 0.6175, 0.0707], ["O", 0.5967, 0.436, 0.7484], ["Sc", 0.6239, 0.8492, 0.0354], ["Ca", 0.7672, 0.2362, 0.0548], ["O", 0.6851, 0.2226, 0.8461], ["O", 0.1617, 0.003, 0.351], ["Sc", 0.2749, 0.3825, 0.2357], ["Ca", 0.9269, 0.798, 0.8991], ["Sc", 0.0178, 0.3382, 0.0743], ["O", 0.3664, 0.546, 0.1656], ["O", 0.6489, 0.4912, 0.2049], ["Ca", 0.6878, 0.8327, 0.6394], ["Ca", 0.8226, 0.7251, 0.3862], ["O", 0.1066, 0.4442, 0.1895], ["O", 0.3588, 0.0039, 0.6846], ["O", 0.8089, 0.9038, 0.788], ["O", 0.88, 0.1535, 0.7191], ["O", 0.9156, 0.3093, 0.941], ["O", 0.5679, 0.9973, 0.9569], ["O", 0.2731, 0.7668, 0.6349], ["Ca", 0.1979, 0.4772, 0.5726], ["Sc", 0.1319, 0.5811, 0.0668], ["Sc", 0.166, 0.0867, 0.1903], ["O", 0.4694, 0.6492, 0.3841], ["O", 0.5071, 0.8013, 0.1398], ["O", 0.2902, 0.8352, 0.879], ["O", 0.0391, 0.1689, 0.1103], ["O", 0.01, 0.7995, 0.4037], ["Ca", 0.4392, 0.6786, 0.5772], ["Sc", 0.7044, 0.0473, 0.8625], ["Sc", 0.4387, 0.3865, 0.6593], ["Sc", 0.0227, 0.7314, 0.5824], ["O", 0.8953, 0.5993, 0.2527], ["O", 0.1506, 0.6691, 0.2236], ["O", 0.4049, 0.2847, 0.8482], ["Sc", 0.9192, 0.4891, 0.5491], ["O", 0.0737, 0.6793, 0.7479], ["Ca", 0.2225, 0.1725, 0.453], ["Sc", 0.3144, 0.6341, 0.3009], ["O", 0.9433, 0.4188, 0.3951], ["O", 0.2934, 0.3138, 0.5811], ["O", 0.8205, 0.0628, 0.9926], ["O", 0.0608, 0.5858, 0.4988], ["Sc", 0.5026, 0.4164, 0.1258], ["Ca", 0.6942, 0.2042, 0.6352], ["O", 0.5198, 0.4563, 0.5247], ["Sc", 0.5547, 0.5102, 0.356], ["Ca", 0.4637, 0.9026, 0.8146], ["Ca", 0.3132, 0.1808, 0.7201], ["O", 0.2992, 0.8026, 0.3424], ["O", 0.5645, 0.7469, 0.9073], ["Ca", 0.8909, 0.9609, 0.1396], ["Sc", 0.1365, 0.8313, 0.2912], ["O", 0.018, 0.4102, 0.6725], ["Ca", 0.9764, 0.2411, 0.319], ["O", 0.3887, 0.0798, 0.4547], ["O", 0.2685, 0.0455, 0.0579], ["Sc", 0.5027, 0.0376, 0.5801], ["Sc", 0.6185, 0.5931, 0.8422], ["O", 0.3315, 0.5337, 0.7131], ["O", 0.8625, 0.6607, 0.5803], ["O", 0.4573, 0.3749, 0.296], ["Sc", 0.0605, 0.547, 0.3253], ["Ca", 0.4854, 0.2442, 0.4341], ["O", 0.3475, 0.327, 0.0892], ["O", 0.2516, 0.6195, 0.9497], ["Ca", 0.421, 0.6731, 0.027], ["O", 0.874, 0.0681, 0.3068], ["O", 0.5138, 0.4973, 0.9607], ["O", 0.5018, 0.2266, 0.6311], ["Ca", 0.9999, 0.5238, 0.8428], ["Ca", 0.9945, 0.1246, 0.914], ["Sc", 0.7403, 0.0119, 0.3956], ["Ca", 0.3027, 0.9087, 0.5006], ["Ca", 0.8065, 0.3663, 0.8005], ["Ca", 0.5107, 0.8323, 0.328], ["O", 0.5777, 0.2795, 0.0516], ["O", 0.5094, 0.8656, 0.5358], ["O", 0.09, 0.9145, 0.1471], ["Sc", 0.0219, 0.2345, 0.6578], ["Ca", 0.3024, 0.4304, 0.9251], ["O", 0.2358, 0.5008, 0.3739], ["O", 0.1157, 0.4329, 0.9655], ["Sc", 0.8997, 0.9872, 0.6791], ["O", 0.6172, 0.0096, 0.7118], ["O", 0.7168, 0.5392, 0.4253], ["O", 0.8168, 0.9507, 0.5365], ["O", 0.7018, 0.8663, 0.325], ["Ca", 0.1818, 0.9401, 0.742], ["Sc", 0.5592, 0.3335, 0.8858], ["O", 0.7853, 0.3906, 0.6099], ["O", 0.6328, 0.1209, 0.4673], ["O", 0.779, 0.551, 0.8799], ["Sc", 0.2427, 0.6814, 0.7821], ["O", 0.0392, 0.9072, 0.6219], ["O", 0.9925, 0.6424, 0.9979], ["Sc", 0.8068, 0.4621, 0.2873], ["Sc", 0.19, 0.9058, 0.0026], ["Sc", 0.6677, 0.5145, 0.5937], ["O", 0.6094, 0.6568, 0.6758], ["O", 0.1991, 0.2345, 0.2799], ["O", 0.0621, 0.9386, 0.9005], ["O", 0.1262, 0.1438, 0.7535]]}, "structure_after_r2scan": {"lattice_angstrom": [[11.679, -0.051, 0.086], [-0.051, 11.542, -0.07], [0.086, -0.07, 11.835]], "sites_fractional": [["O", 0.0334, 0.1775, 0.5013], ["Ca", 0.9965, 0.9884, 0.4448], ["O", 0.8723, 0.3374, 0.1812], ["O", 0.7928, 0.8113, 0.0497], ["Ca", 0.4266, 0.1524, 0.0285], ["Ca", 0.8151, 0.6216, 0.0766], ["O", 0.5969, 0.4399, 0.7496], ["Sc", 0.6276, 0.8569, 0.0307], ["Ca", 0.7661, 0.243, 0.0504], ["O", 0.6844, 0.2273, 0.8434], ["O", 0.1607, 0.0027, 0.3478], ["Sc", 0.2751, 0.3789, 0.2339], ["Ca", 0.9219, 0.7878, 0.8894], ["Sc", 0.0192, 0.3351, 0.075], ["O", 0.3666, 0.5455, 0.1627], ["O", 0.6511, 0.4905, 0.2079], ["Ca", 0.6849, 0.8375, 0.634], ["Ca", 0.8284, 0.7216, 0.3928], ["O", 0.1069, 0.4397, 0.1905], ["O", 0.3543, 0.0031, 0.6833], ["O", 0.8061, 0.9051, 0.7857], ["O", 0.8788, 0.1569, 0.7216], ["O", 0.9173, 0.318, 0.9402], ["O", 0.5656, 0.0042, 0.9539], ["O", 0.255, 0.7554, 0.6261], ["Ca", 0.2025, 0.4796, 0.5728], ["Sc", 0.1312, 0.5823, 0.0706], ["Sc", 0.167, 0.0813, 0.1858], ["O", 0.4679, 0.6467, 0.3853], ["O", 0.5164, 0.8073, 0.1409], ["O", 0.2875, 0.839, 0.8672], ["O", 0.0395, 0.162, 0.1037], ["O", 0.0165, 0.7947, 0.4074], ["Ca", 0.4371, 0.6759, 0.5779], ["Sc", 0.7039, 0.052, 0.8579], ["Sc", 0.4381, 0.3872, 0.6656], ["Sc", 0.0322, 0.7289, 0.5857], ["O", 0.8979, 0.5978, 0.2545], ["O", 0.1525, 0.6654, 0.2269], ["O", 0.4041, 0.2959, 0.8407], ["Sc", 0.9206, 0.487, 0.5507], ["O", 0.068, 0.6795, 0.7555], ["Ca", 0.2214, 0.1723, 0.4492], ["Sc", 0.3152, 0.6319, 0.3008], ["O", 0.9417, 0.4157, 0.395], ["O", 0.2919, 0.3131, 0.583], ["O", 0.8164, 0.0674, 0.9882], ["O", 0.0636, 0.5806, 0.4998], ["Sc", 0.5053, 0.418, 0.1285], ["Ca", 0.6931, 0.2019, 0.632], ["O", 0.5189, 0.4573, 0.528], ["Sc", 0.5566, 0.5079, 0.3603], ["Ca", 0.4635, 0.9069, 0.8138], ["Ca", 0.3094, 0.1824, 0.7212], ["O", 0.3019, 0.8033, 0.339], ["O", 0.5633, 0.7527, 0.9073], ["Ca", 0.9008, 0.9679, 0.1276], ["Sc", 0.1385, 0.8303, 0.2908], ["O", 0.0157, 0.4099, 0.6755], ["Ca", 0.979, 0.2379, 0.3173], ["O", 0.386, 0.0787, 0.4554], ["O", 0.2717, 0.0382, 0.0551], ["Sc", 0.4973, 0.0381, 0.5799], ["Sc", 0.6211, 0.5987, 0.8412], ["O", 0.3314, 0.5359, 0.7175], ["O", 0.8665, 0.6581, 0.5822], ["O", 0.4575, 0.3733, 0.296], ["Sc", 0.0616, 0.5437, 0.3271], ["Ca", 0.4829, 0.2469, 0.4393], ["O", 0.3503, 0.3238, 0.0888], ["O", 0.2505, 0.6321, 0.956], ["Ca", 0.4252, 0.6772, 0.0309], ["O", 0.8777, 0.0616, 0.3039], ["O", 0.5174, 0.5023, 0.9639], ["O", 0.5, 0.2254, 0.6314], ["Ca", 0.0016, 0.5162, 0.8514], ["Ca", 0.9916, 0.1266, 0.9086], ["Sc", 0.7419, 0.0114, 0.3957], ["Ca", 0.2987, 0.9044, 0.5006], ["Ca", 0.8087, 0.3674, 0.7967], ["Ca", 0.5113, 0.8306, 0.3304], ["O", 0.5779, 0.2813, 0.0492], ["O", 0.5011, 0.8628, 0.5378], ["O", 0.0938, 0.9099, 0.1456], ["Sc", 0.0222, 0.2346, 0.6561], ["Ca", 0.308, 0.4376, 0.9329], ["O", 0.2365, 0.4964, 0.373], ["O", 0.1221, 0.4324, 0.9696], ["Sc", 0.9003, 0.9888, 0.6789], ["O", 0.6139, 0.0114, 0.7095], ["O", 0.7181, 0.537, 0.4271], ["O", 0.817, 0.9613, 0.5379], ["O", 0.7009, 0.8572, 0.3443], ["Ca", 0.1769, 0.9408, 0.7422], ["Sc", 0.5586, 0.3384, 0.8864], ["O", 0.7834, 0.3886, 0.6098], ["O", 0.6303, 0.1211, 0.4641], ["O", 0.7811, 0.5582, 0.8793], ["Sc", 0.2383, 0.6823, 0.783], ["O", 0.0384, 0.9074, 0.6204], ["O", 0.9917, 0.6407, 0.0031], ["Sc", 0.8083, 0.4594, 0.2888], ["Sc", 0.187, 0.8988, 0.9979], ["Sc", 0.6684, 0.5158, 0.5946], ["O", 0.6086, 0.6606, 0.6758], ["O", 0.196, 0.231, 0.2774], ["O", 0.0571, 0.9365, 0.9033], ["O", 0.1222, 0.1405, 0.7509]]}, "run_times": ["r²SCAN and HSE06 on the channel's crystal in our DFT code (8 atoms): 8 s on 16 vCPUs (Intel Xeon).", "melt and quench of the insulator on the channel with PET-MAD, 10 runs (279 atoms): 762 to 2,380 s each on 16 vCPUs (AMD EPYC, Intel Xeon).", "r²SCAN relaxation of the stack in our DFT code, 10 runs (375 atoms): 216 to 611 s each on 16 vCPUs (AMD EPYC, Intel Xeon).", "melt, quench and vibrations of the glass with PET-MAD, on its energy's gradient, 6 runs (108 atoms): 1,648 to 3,803 s each on 4 vCPUs (AMD EPYC, Intel Xeon).", "r²SCAN relaxation of the glass in our DFT code, 6 runs (108 atoms): 116 to 347 s each on 16 vCPUs (AMD EPYC, Intel Xeon).", "levels of the glass in our DFT code, once with HSE06 and twice with dielectric-dependent PBE0, 6 runs (108 atoms): 269 to 684 s each on 16 vCPUs (AMD EPYC, Intel Xeon)."]}